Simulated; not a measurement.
{"formula": "Ag2Au4Sn", "space_group": "Cmmm", "property": "band gap", "method": {"name": "HSE06, without phonons or spin–orbit coupling", "program": "dft", "known_error": "In our tests HSE06 closed several narrow gaps, of up to 0.3 eV, and an optical one of 0.75 eV. A zero can also be false where the real crystal has a lower symmetry."}, "structure": {"cell": {"a": 5.677, "b": 9.894, "c": 4.981}, "sites": [["Ag", "4i", 0, 0.2466, 0], ["Au", "4f", 0.25, 0.25, 0.5], ["Au", "4g", 0.2446, 0, 0], ["Sn", "2c", 0.5, 0, 0.5]], "relaxed_in": "r²SCAN", "starting_structure": "a calculated one from the Alexandria database"}, "values": {"band_gap_eV": 0.0, "band_gap_with_spin_orbit_eV": null}, "ground_state": {"method": "r²SCAN", "program": "dft", "energy_above_hull_meV_per_atom": 112, "band_gap_eV": 0.0, "band_gap_with_spin_orbit_eV": 0.0, "magnetic_order": "none"}, "notes_on_the_results": {"notes": ["HSE06 with spin–orbit coupling wasn't run, since so plain a metal would have no gap with it either."]}, "run_times": {"this_property": ["HSE06 single point with band energies (7 atoms, 150 k-points, bands at 11 k-points): 33 s on 16 vCPUs (Intel Xeon)."]}}